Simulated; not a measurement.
{"formula": "ZrZnIn", "space_group": "C2/m", "property": "Bader charges", "method": {"name": "r²SCAN, with Bader's analysis of the density", "program": "our DFT code", "known_error": "In our tests on over 100 crystals, our DFT code's and VASP's mean charges of an element differed by 0.01 e in the median, and by about 0.3 e at most, in perchlorates, where our DFT code's match a calculation with all the electrons."}, "notes": ["A Bader charge is not an oxidation state: in a salt it's usually smaller, and in an alloy it also counts how the atoms share the space.", "Our own script averages the atoms' charges, and gives any maximum of the density on a bond between two like atoms of a non-metal or metalloid to those atoms.", "Electrons between the atoms, as in an electride, count as an atom's unless the density has a maximum there."], "structure": {"cell": {"a": 10.51, "b": 4.127, "c": 6.896, "beta": 128.22}, "sites": [["Zr", "4i", 0.0723, 0, 0.3287], ["Zn", "4i", 0.357, 0, 0.3295], ["In", "4i", 0.3323, 0, 0.9051]], "relaxed_in": "r²SCAN", "starting_structure": "a calculated one from the Alexandria database"}, "values": {"mean_charges_e": {"Zr": 1.29, "Zn": -0.74, "In": -0.55}, "mean_basin_volumes_Å3": {"Zr": 17.4, "Zn": 17.9, "In": 23.5}}, "ground_state": {"method": "r²SCAN", "program": "our DFT code", "energy_above_hull_meV_per_atom": 41, "magnetic_order": "none"}, "notes_on_the_results": {"notes": ["The remaining notes are on the crystal's structure and ground state.", "Another structure of this formula, one from OQMD in space group Cmmm, lies 13 meV per atom below the crystal."]}, "run_times": {"this_property": ["Our DFT code, r²SCAN single point with Bader charges (6 atoms, 720 k-points): 44 s on 4 vCPUs (Intel Xeon)."]}}